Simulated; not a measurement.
{"formula": "La2NiPd3Ga2", "space_group": "P3m1", "property": "electric field gradients and quadrupole couplings", "method": {"name": "r²SCAN", "program": "our DFT code", "known_error": "In our tests on 74 crystals, 83 quadrupole couplings of various elements lay typically 10% from the measured ones, and within 25% four times in five, though small ones can be far off."}, "notes": ["The gradients are for atoms at rest. Vzz is the tensor's principal value of largest size. A coupling is the size of eQVzz/h, for the isotope's tabulated quadrupole moment Q (Stone, IAEA, INDC(NDS)-0833, 2021). A site's number counts its element's sites in the structure's order.", "The gradient at Ni is less sure than the known error says. In our repeats of gradients over 0.3 × 10²¹ V/m² that passed our other checks, our DFT code's and VASP's sizes differed by over a quarter at 17 of 48 sites of Ni and 12 of 44 of Ir, against 4% of all others."], "caution": "Some of these results are doubtful; see the notes after them.", "structure": {"cell": {"a": 4.367, "c": 9.72}, "sites": [["La", "1a", 0, 0, 0], ["La", "1b", "1/3", "2/3", 0.489], ["Ni", "1a", 0, 0, 0.2942], ["Pd", "1a", 0, 0, 0.6798], ["Pd", "1b", "1/3", "2/3", 0.185], ["Pd", "1b", "1/3", "2/3", 0.8125], ["Ga", "1c", "2/3", "1/3", 0.2562], ["Ga", "1c", "2/3", "1/3", 0.7449]], "relaxed_in": "r²SCAN", "starting_structure": "a calculated one from the Open Quantum Materials Database"}, "values": {"sites": {"La1": {"Vzz_1e21_V_per_m2": -7.71, "asymmetry": 0.0, "isotope": "139La", "quadrupole_coupling_size_MHz": 38.4, "highest_NQR_line_MHz": 8.23}, "La2": {"Vzz_1e21_V_per_m2": -10.4, "asymmetry": 0.0, "isotope": "139La", "quadrupole_coupling_size_MHz": 51.6, "highest_NQR_line_MHz": 11.1}, "Ni": {"Vzz_1e21_V_per_m2": 4.3, "asymmetry": 0.0, "isotope": "61Ni", "quadrupole_coupling_size_MHz": 16.9, "highest_NQR_line_MHz": 8.43}, "Pd1": {"Vzz_1e21_V_per_m2": 8.08, "asymmetry": 0.0, "isotope": "105Pd", "quadrupole_coupling_size_MHz": 129, "highest_NQR_line_MHz": 38.7}, "Pd2": {"Vzz_1e21_V_per_m2": 11.8, "asymmetry": 0.0, "isotope": "105Pd", "quadrupole_coupling_size_MHz": 188, "highest_NQR_line_MHz": 56.5}, "Pd3": {"Vzz_1e21_V_per_m2": 7.85, "asymmetry": 0.0, "isotope": "105Pd", "quadrupole_coupling_size_MHz": 125, "highest_NQR_line_MHz": 37.6}, "Ga1": {"Vzz_1e21_V_per_m2": 9.87, "asymmetry": 0.0, "Vzz_axis": "along c", "isotope": "69Ga", "quadrupole_coupling_size_MHz": 40.8, "highest_NQR_line_MHz": 20.4}, "Ga2": {"Vzz_1e21_V_per_m2": 9.46, "asymmetry": 0.0, "Vzz_axis": "along c", "isotope": "69Ga", "quadrupole_coupling_size_MHz": 39.1, "highest_NQR_line_MHz": 19.6}}}, "ground_state": {"method": "r²SCAN", "program": "our DFT code", "energy_above_hull_meV_per_atom": 46, "magnetic_order": "none"}, "notes_on_the_results": {"notes": ["By Löwdin's projections, Ga1's p orbital along the axis of Vzz holds 0.71 electrons, and the two across it 0.89 each on average; Ga2's p orbital along the axis of Vzz holds 0.67 electrons, and the two across it 0.82 each on average. These counts move charge from anions to cations, so they compare only between sites with like neighbours, and to about 0.03 electron. In our tests an imbalance of under 0.2 electron followed the gradient poorly.", "The gradient at Pd1, Pd2 and Pd3 is what is left of large parts that cancel. In our repeats of gradients over 0.3 × 10²¹ V/m² that passed our other checks, our DFT code's and VASP's sizes differed by over a quarter at 3 of 36 sites of Pd and 12 of 55 of Pt.", "At La1, La2, Ni, Pd1, Pd2 and Pd3, a coarser mesh of k-points may change the gradient by up to a quarter, or by 0.04 × 10²¹ V/m² where it is small."]}, "run_times": {"this_property": ["Our DFT code, r²SCAN single point with electric field gradients, 2 runs (8 atoms): 21 s (1,575 k-points) and 36 s (3,087 k-points) on 16 vCPUs (AMD EPYC).", "Our DFT code, r²SCAN single point (8 atoms, 605 k-points): 37 s on 4 vCPUs (AMD EPYC).", "Together these used 18 vCPU-minutes."]}}